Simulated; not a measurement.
{"formula": "La6SiSe3S2", "space_group": "C2/m", "property": "Bader charges", "method": {"name": "r²SCAN+rVV10, with Bader's analysis of the density", "program": "our DFT code", "known_error": "In our tests on over 100 crystals, our DFT code's and VASP's mean charges of an element differed by 0.01 e in the median, and by about 0.3 e at most, in perchlorates, where our DFT code's match a calculation with all the electrons."}, "notes": ["Sites are numbered by element in the order of the structure's list, and are given only where an element's atoms differ by 0.05 e or more.", "A Bader charge is not an oxidation state: in a salt it's usually smaller, and in an alloy it also counts how the atoms share the space.", "Our own script averages the atoms' charges, and gives any maximum of the density on a bond between two like atoms of a non-metal or metalloid to those atoms.", "Electrons between the atoms, as in an electride, count as an atom's unless the density has a maximum there."], "values": {"mean_charges_e": {"La": 1.57, "Si": -1.92, "Se": -1.45, "S": -1.57}, "charges_of_unlike_sites_e": {"La1": 1.56, "La2": 1.6, "La3": 1.54}, "mean_basin_volumes_Å3": {"La": 23.3, "Si": 34.0, "Se": 33.2, "S": 29.0}}, "structure": {"cell": {"a": 18.692, "b": 4.268, "c": 8.563, "beta": 104.11}, "sites": [["La", "4i", 0.1633, 0, 0.0901], ["La", "4i", 0.1697, 0, 0.5742], ["La", "4i", 0.4968, 0, 0.7561], ["Si", "2a", 0, 0, 0], ["Se", "2c", 0, 0, 0.5], ["Se", "4i", 0.3333, 0, 0.1693], ["S", "4i", 0.332, 0, 0.6654]], "relaxed_in": "r²SCAN+rVV10", "starting_structure": "a calculated one from the Alexandria database"}, "ground_state": {"method": "r²SCAN+rVV10", "program": "our DFT code", "energy_above_hull_meV_per_atom": 18, "magnetic_order": "none"}, "run_times": {"this_property": ["Our DFT code, r²SCAN+rVV10 single point with Bader charges (12 atoms, 288 k-points): 22 s on 16 vCPUs (AMD EPYC)."]}}